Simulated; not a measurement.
{"series": "Al adatoms at steps of Mg", "what_changes": "the step", "about": "These values are gathered from the members' own records, and the series may have further members that aren't given here. A pair of members is compared in the methods that have both. The methods disagree on it if two put it in opposite orders, each by more than any stated margin, and it's otherwise too close to tell if one is within that margin. Signs are counted likewise. A percentage is null where the mean size is within the margin. Agreement between methods doesn't show that they're right.", "quantities": [{"quantity": "barrier for hopping along the step's foot, in eV", "methods_and_checks": ["Plane-wave PAW in the DFT code. Sites and paths were searched on a learned potential that was corrected to each member's first method, and were converged in every semilocal one, while any hybrid's values are single points. The steps lie only four to six rows apart, and wider terraces weren't tried. That, the slab's thinness and its k-mesh can each move a small value by a large part of itself. A barrier for hopping is the highest saddle on the lowest route that was found from the adatom's lowest site to a copy of it, less that site's energy. Against 5 measured barriers along steps, r²SCAN+rVV10's median error is 35% (0.27 eV), and against 10 measured Ehrlich–Schwoebel barriers it is 0.15 eV (120% of their mean size), with 0.68 eV the worst. PBEsol's are 39% and 136%, and RPBE's 30% and 98%. Always guessing the median measured value would err by 18% and 0.05 eV (44%), so both miss our marks. It was noticed afterwards that one measured descent probably counts from a trap at the step's brink. Counted so, r²SCAN+rVV10's median error falls to 0.10 eV (85%), which still misses. Real steps have kinks, at which descent can be easier."], "members": [{"member": "a B step (with a triangular microfacet) of Mg(0001)", "note": "Its own record lists a doubt, and the adatom is only metastable on the surface.", "r²SCAN+rVV10": 0.257, "PBEsol": 0.245, "RPBE": 0.239}, {"member": "an A step (with a square microfacet) of Mg(0001)", "note": "Its own record lists a doubt, and the adatom is only metastable on the surface.", "r²SCAN+rVV10": 0.533, "PBEsol": 0.468, "RPBE": 0.462}], "agreement": {"margin": 0.02, "all methods": {"on_each_member's_sign": {"agree": 2, "disagree": 0}, "on_each_pair's_order": {"agree": 1, "disagree": 0}}, "PBEsol against r²SCAN+rVV10": {"on_each_member's_sign": {"agree": 2, "disagree": 0}, "on_each_pair's_order": {"agree": 1, "disagree": 0}, "mean_difference": -0.0385, "mean_absolute_difference_as_percent_of_the_mean_size": 9.7, "mean_absolute_difference_in_changes_between_members_as_percent_of_their_mean_size": 19.2}, "RPBE against r²SCAN+rVV10": {"on_each_member's_sign": {"agree": 2, "disagree": 0}, "on_each_pair's_order": {"agree": 1, "disagree": 0}, "mean_difference": -0.0445, "mean_absolute_difference_as_percent_of_the_mean_size": 11.3, "mean_absolute_difference_in_changes_between_members_as_percent_of_their_mean_size": 19.2}}}, {"quantity": "Ehrlich–Schwoebel barrier, by a hop, in eV", "methods_and_checks": ["Plane-wave PAW in the DFT code. Sites and paths were searched on a learned potential that was corrected to each member's first method, and were converged in every semilocal one, while any hybrid's values are single points. The steps lie only four to six rows apart, and wider terraces weren't tried. That, the slab's thinness and its k-mesh can each move a small value by a large part of itself. An Ehrlich–Schwoebel barrier is the descent's saddle less that of the terrace's hop. Against 5 measured barriers along steps, r²SCAN+rVV10's median error is 35% (0.27 eV), and against 10 measured Ehrlich–Schwoebel barriers it is 0.15 eV (120% of their mean size), with 0.68 eV the worst. PBEsol's are 39% and 136%, and RPBE's 30% and 98%. Always guessing the median measured value would err by 18% and 0.05 eV (44%), so both miss our marks. It was noticed afterwards that one measured descent probably counts from a trap at the step's brink. Counted so, r²SCAN+rVV10's median error falls to 0.10 eV (85%), which still misses. Real steps have kinks, at which descent can be easier."], "members": [{"member": "a B step (with a triangular microfacet) of Mg(0001)", "note": "Its own record lists a doubt, and the adatom is only metastable on the surface.", "r²SCAN+rVV10": 0.371, "PBEsol": 0.38, "RPBE": 0.295}, {"member": "an A step (with a square microfacet) of Mg(0001)", "note": "Its own record lists a doubt, and the adatom is only metastable on the surface.", "r²SCAN+rVV10": 0.353, "PBEsol": 0.354, "RPBE": 0.254}], "agreement": {"margin": 0.02, "all methods": {"on_each_member's_sign": {"agree": 2, "disagree": 0}, "on_each_pair's_order": {"agree": 0, "disagree": 0, "too_close_to_tell": 1}}, "PBEsol against r²SCAN+rVV10": {"on_each_member's_sign": {"agree": 2, "disagree": 0}, "on_each_pair's_order": {"agree": 0, "disagree": 0, "too_close_to_tell": 1}, "mean_difference": 0.005, "mean_absolute_difference_as_percent_of_the_mean_size": 1.4, "mean_absolute_difference_in_changes_between_members_as_percent_of_their_mean_size": null}, "RPBE against r²SCAN+rVV10": {"on_each_member's_sign": {"agree": 2, "disagree": 0}, "on_each_pair's_order": {"agree": 0, "disagree": 0, "too_close_to_tell": 1}, "mean_difference": -0.0875, "mean_absolute_difference_as_percent_of_the_mean_size": 24.2, "mean_absolute_difference_in_changes_between_members_as_percent_of_their_mean_size": null}}}, {"quantity": "Ehrlich–Schwoebel barrier, by exchange, in eV", "methods_and_checks": ["Plane-wave PAW in the DFT code. Sites and paths were searched on a learned potential that was corrected to each member's first method, and were converged in every semilocal one, while any hybrid's values are single points. The steps lie only four to six rows apart, and wider terraces weren't tried. That, the slab's thinness and its k-mesh can each move a small value by a large part of itself. An Ehrlich–Schwoebel barrier is the descent's saddle less that of the terrace's hop. Against 5 measured barriers along steps, r²SCAN+rVV10's median error is 35% (0.27 eV), and against 10 measured Ehrlich–Schwoebel barriers it is 0.15 eV (120% of their mean size), with 0.68 eV the worst. PBEsol's are 39% and 136%, and RPBE's 30% and 98%. Always guessing the median measured value would err by 18% and 0.05 eV (44%), so both miss our marks. It was noticed afterwards that one measured descent probably counts from a trap at the step's brink. Counted so, r²SCAN+rVV10's median error falls to 0.10 eV (85%), which still misses. Real steps have kinks, at which descent can be easier."], "members": [{"member": "a B step (with a triangular microfacet) of Mg(0001)", "note": "Its own record lists a doubt, and the adatom is only metastable on the surface.", "r²SCAN+rVV10": -0.013, "PBEsol": -0.01, "RPBE": -0.006}, {"member": "an A step (with a square microfacet) of Mg(0001)", "note": "Its own record lists a doubt, and the adatom is only metastable on the surface.", "r²SCAN+rVV10": 0.042, "PBEsol": 0.046, "RPBE": 0.022}], "agreement": {"margin": 0.02, "all methods": {"on_each_member's_sign": {"agree": 1, "disagree": 0, "too_close_to_tell": 1}, "on_each_pair's_order": {"agree": 1, "disagree": 0}}, "PBEsol against r²SCAN+rVV10": {"on_each_member's_sign": {"agree": 1, "disagree": 0, "too_close_to_tell": 1}, "on_each_pair's_order": {"agree": 1, "disagree": 0}, "mean_difference": 0.0035, "mean_absolute_difference_as_percent_of_the_mean_size": 12.7, "mean_absolute_difference_in_changes_between_members_as_percent_of_their_mean_size": 1.8}, "RPBE against r²SCAN+rVV10": {"on_each_member's_sign": {"agree": 1, "disagree": 0, "too_close_to_tell": 1}, "on_each_pair's_order": {"agree": 1, "disagree": 0}, "mean_difference": -0.0065, "mean_absolute_difference_as_percent_of_the_mean_size": 49.1, "mean_absolute_difference_in_changes_between_members_as_percent_of_their_mean_size": 49.1}}}, {"quantity": "energy at the step's foot, from the terrace, in eV", "methods_and_checks": ["Plane-wave PAW in the DFT code. Sites and paths were searched on a learned potential that was corrected to each member's first method, and were converged in every semilocal one, while any hybrid's values are single points. The steps lie only four to six rows apart, and wider terraces weren't tried. That, the slab's thinness and its k-mesh can each move a small value by a large part of itself. It is negative where the step's foot binds the adatom more strongly than the terrace does. It wasn't checked against measurements."], "members": [{"member": "a B step (with a triangular microfacet) of Mg(0001)", "note": "Its own record lists a doubt, and the adatom is only metastable on the surface.", "r²SCAN+rVV10": -1.02, "PBEsol": -0.962, "RPBE": -0.871}, {"member": "an A step (with a square microfacet) of Mg(0001)", "note": "Its own record lists a doubt, and the adatom is only metastable on the surface.", "r²SCAN+rVV10": -1.095, "PBEsol": -1.016, "RPBE": -0.93}], "agreement": {"margin": 0.02, "all methods": {"on_each_member's_sign": {"agree": 2, "disagree": 0}, "on_each_pair's_order": {"agree": 1, "disagree": 0}}, "PBEsol against r²SCAN+rVV10": {"on_each_member's_sign": {"agree": 2, "disagree": 0}, "on_each_pair's_order": {"agree": 1, "disagree": 0}, "mean_difference": 0.0685, "mean_absolute_difference_as_percent_of_the_mean_size": 6.5, "mean_absolute_difference_in_changes_between_members_as_percent_of_their_mean_size": 28.0}, "RPBE against r²SCAN+rVV10": {"on_each_member's_sign": {"agree": 2, "disagree": 0}, "on_each_pair's_order": {"agree": 1, "disagree": 0}, "mean_difference": 0.157, "mean_absolute_difference_as_percent_of_the_mean_size": 14.8, "mean_absolute_difference_in_changes_between_members_as_percent_of_their_mean_size": 21.3}}}, {"quantity": "adsorption energy at the step's foot, in eV", "methods_and_checks": ["Plane-wave PAW in the DFT code. Sites and paths were searched on a learned potential that was corrected to each member's first method, and were converged in every semilocal one, while any hybrid's values are single points. The steps lie only four to six rows apart, and wider terraces weren't tried. That, the slab's thinness and its k-mesh can each move a small value by a large part of itself. An adsorption energy is from the clean slab and the free atom, and is negative where the atom binds. Against 26 measured adsorption energies of metal atoms, nearly all on metals, r²SCAN+rVV10's median error is 26% (0.53 eV; always guessing the measured median gives 15%), and it binds too strongly in 21. That misses our mark of 10%."], "members": [{"member": "a B step (with a triangular microfacet) of Mg(0001)", "note": "Its own record lists a doubt, and the adatom is only metastable on the surface.", "r²SCAN+rVV10": -3.168, "PBEsol": -3.253, "RPBE": -2.715}, {"member": "an A step (with a square microfacet) of Mg(0001)", "note": "Its own record lists a doubt, and the adatom is only metastable on the surface.", "r²SCAN+rVV10": -3.32, "PBEsol": -3.373, "RPBE": -2.837}], "agreement": {"margin": 0.02, "all methods": {"on_each_member's_sign": {"agree": 2, "disagree": 0}, "on_each_pair's_order": {"agree": 1, "disagree": 0}}, "PBEsol against r²SCAN+rVV10": {"on_each_member's_sign": {"agree": 2, "disagree": 0}, "on_each_pair's_order": {"agree": 1, "disagree": 0}, "mean_difference": -0.069, "mean_absolute_difference_as_percent_of_the_mean_size": 2.1, "mean_absolute_difference_in_changes_between_members_as_percent_of_their_mean_size": 21.1}, "RPBE against r²SCAN+rVV10": {"on_each_member's_sign": {"agree": 2, "disagree": 0}, "on_each_pair's_order": {"agree": 1, "disagree": 0}, "mean_difference": 0.468, "mean_absolute_difference_as_percent_of_the_mean_size": 14.4, "mean_absolute_difference_in_changes_between_members_as_percent_of_their_mean_size": 19.7}}}]}